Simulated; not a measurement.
{"formula": "La6AsP2Se3", "space_group": "C2/m", "property": "orbital make-up of the electronic states", "method": {"name": "r²SCAN+rVV10, with Löwdin's projections of the states", "program": "our DFT code", "known_error": "In our tests on 61 crystals, our DFT code and VASP agreed within 0.05 eV on a centre and 1 point on a share nine times in ten, but another choice of orbitals often changes a share by 10 to 60% of itself, and typically moves a centre by 0.1 eV, or by 0.3 for an early metal's d and 0.7 for a metal's p."}, "notes": ["Our DFT code projects the states on free atoms' orbitals, made orthogonal by Löwdin's method, and our own script averages over energy, so counts and shares are approximate.", "A shell's centre is the mean energy of the middle 80% of its filled states, over all its element's atoms, and its marks are the means around their 10% and 90% points. Its count includes its share of the bonds, so a formally empty shell has one too.", "Energies are from the Fermi level, and states are counted down to −12 eV, or −17 for La 5d, As 4s, As 4p, P 3p and Se 4p. A shell may have gaps between its marks, so its centre is a mean and needn't be a level. Weight in a distant band can pull a mark far out, and the centre too.", "Densities of states are of both spins, and are converged to about 5%, except beside narrow peaks and in dips. Those at the Fermi level are averaged over about 0.1 eV, so beside a steep edge they take in its tail.", "The rest of the states lies in shells that aren't named, such as most elements' outer s, or in no orbital, as between the atoms. Most metals' empty p shells aren't projected on, so their neighbours' counts and shares take in part of that weight.", "The d shell of La is wide enough to take in part of the neighbours' states, so its weight in the filled states and at the Fermi level can be too high.", "The f shell of La is empty in the free atom, so its count is mixed in from other states, and its weight in the filled states and at the Fermi level depends much on the projection.", "These states are calculated without spin–orbit coupling, which would split Se 4p."], "values": {"filled_shells": {"La 5d": {"electrons_per_atom": 2.0, "centre_eV": null, "lower_mark_eV": null, "upper_mark_eV": -0.4}, "La 4f": {"electrons_per_atom": 0.2, "centre_eV": -2.4, "lower_mark_eV": -4.8, "upper_mark_eV": -0.2}, "As 4s": {"electrons_per_atom": 1.4, "centre_eV": -10.54, "lower_mark_eV": -10.6, "upper_mark_eV": -10.5}, "As 4p": {"electrons_per_atom": 3.7, "centre_eV": -2.54, "lower_mark_eV": -3.4, "upper_mark_eV": -2.2}, "P 3p": {"electrons_per_atom": 3.8, "centre_eV": -2.64, "lower_mark_eV": -3.4, "upper_mark_eV": -2.3}, "Se 4p": {"electrons_per_atom": 4.5, "centre_eV": -4.14, "lower_mark_eV": -4.7, "upper_mark_eV": -3.0}}, "states_at_the_fermi_level_per_eV_per_atom": 0.39, "mean_states_per_eV_per_atom_in_ranges_from_the_fermi_level": {"−1.5 to 0 eV": 0.17, "−0.3 to 0 eV": 0.35, "0 to 0.3 eV": 0.4, "0 to 1.5 eV": 0.72}, "shares_at_the_fermi_level_percent": {"La 5d": 76, "La 4f": 12, "Se 4p": 4, "P 3p": 2, "As 4p": 2, "the rest": 4}, "states_at_the_fermi_level_per_eV_per_atom_of_its_element": {"La 5d": 0.6, "La 4f": 0.096, "As 4s": 0.001, "As 4p": 0.073, "P 3p": 0.056, "Se 4p": 0.061}}, "structure": {"cell": {"a": 18.802, "b": 4.288, "c": 8.638, "beta": 103.72}, "sites": [["La", "4i", 0.1657, 0, 0.0946], ["La", "4i", 0.1706, 0, 0.5744], ["La", "4i", 0.4957, 0, 0.7527], ["As", "2a", 0, 0, 0], ["P", "4i", 0.3331, 0, 0.6665], ["Se", "2c", 0, 0, 0.5], ["Se", "4i", 0.3342, 0, 0.1668]], "relaxed_in": "r²SCAN+rVV10", "starting_structure": "a calculated one from the Alexandria database"}, "ground_state": {"method": "r²SCAN+rVV10", "program": "our DFT code", "energy_above_hull_meV_per_atom": 0, "magnetic_order": "none"}, "notes_on_the_results": {"notes": ["Part of La 5d lies far down, among the s bands, which pull its lower mark down to −8.7 eV, and can pull its centre too, which comes out at −3.15 eV, so neither is given as a value.", "Within 1.5 eV of the Fermi level the density of states, per eV and atom and averaged over about 0.1 eV, is highest (1.37) at the upper end of that range. Unaveraged, it is under 0.002, as in a gap or a very light band, from about −1.87 to −1.27 eV."]}, "run_times": {"this_property": ["Our DFT code, r²SCAN+rVV10 single point with density of states (12 atoms, 405 k-points, 2,048-point k-mesh for the density of states): 2.0 min on 16 vCPUs (AMD EPYC)."]}}